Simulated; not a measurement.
{"formula": "C10H24N2NiO6", "space_group": "C2", "property": "relaxed structure and formation energy", "method": {"name": "r²SCAN+rVV10", "program": "dft", "known_error": "On molecular and organic crystals with hydrogen in our tests, none with a Hubbard U, it put 14 formation energies 0.1 eV per atom below their measured enthalpies, and made volumes 5% too small, on average. Its competing phases and elements may have used any of our builds. Put on one zero, their energies agreed within 0.13 meV per atom in nine of ten, but about one magnetic run in fifty ended in another state."}, "notes": ["The hull is built from a list of measured and predicted phases of these elements, in the same method. Most of those were relaxed by a learned potential and then loosely by DFT, which in a few left the potential's cell as it was.", "In our tests the cohesive energies of 22 transition metals missed by 0.4 eV per atom on average, and a compound carries its elements' errors in proportion.", "The formation energy leaves out zero-point energy, which matters with so much hydrogen, and in our tests those of compounds rich in N–H bonds lay 0.06 to 0.19 eV per atom below their measured enthalpies.", "The cohesive energy is relative to free atoms, and not to free molecules.", "An organic compound can lie far above the hull and still keep, since its bonds change only over high barriers.", "The groups are judged by their atoms' distances, and leave out bonds to metals.", "A label such as H1 counts that element's sites, in the structure's order.", "The formation energy is relative to N₂ molecules, H₂ molecules, ferromagnetic fcc Ni, graphite and O₂ molecules.", "Our list of phases has no other structure of this formula, so none was compared.", "Without a U, the gap in r²SCAN+rVV10 of a compound with moments on an open d shell can be several times too narrow.", "r²SCAN+rVV10 can choose the wrong magnetic order, or give one to a crystal that really has none."], "caution": "Some of these results are doubtful; see the notes after them.", "structure": {"cell": {"a": 9.613, "b": 6.346, "c": 12.827, "beta": 110.71}, "sites": [["N", "4c", 0.1583, 0.0007, 0.1587], ["H", "4c", 0.0511, 0.9904, 0.4377], ["H", "4c", 0.036, 0.1303, 0.3159], ["H", "4c", 0.0704, 0.8989, 0.6932], ["H", "4c", 0.0891, 0.3355, 0.901], ["H", "4c", 0.093, 0.3502, 0.6035], ["H", "4c", 0.128, 0.1265, 0.1951], ["H", "4c", 0.1592, 0.6823, 0.3734], ["H", "4c", 0.1687, 0.4378, 0.5039], ["H", "4c", 0.1771, 0.6005, 0.6174], ["H", "4c", 0.2297, 0.2286, -0.0057], ["H", "4c", 0.2407, 0.703, 0.2159], ["H", "4c", 0.2664, 0.0251, 0.1659], ["Ni", "2a", 0, 0.0017, 0], ["C", "4c", -0.0063, 0.6848, 0.8432], ["C", "4c", 0.0379, 0.9716, 0.3501], ["C", "4c", 0.1498, 0.805, 0.218], ["C", "4c", 0.1655, 0.8395, 0.3404], ["C", "4c", 0.1848, 0.4372, 0.5926], ["O", "4c", 0.0135, 0.5136, 0.8016], ["O", "4c", 0.0852, 0.7637, 0.9317], ["O", "4c", 0.125, 0.209, 0.9474]], "relaxed_in": "r²SCAN+rVV10", "before_relaxation": {"source": "a measured one from the Crystallography Open Database", "space_group": "C2", "cell": {"a": 9.863, "b": 6.458, "c": 13.007, "beta": 111.2}, "sites": [["N", "4c", 0.1492, 0, 0.1606], ["H", "4c", 0.0348, 0.9521, 0.4209], ["H", "4c", 0.047, 0.1069, 0.3317], ["H", "4c", 0.0575, 0.9156, 0.7041], ["H", "4c", 0.097, 0.2719, 0.892], ["H", "4c", 0.1211, 0.3583, 0.6146], ["H", "4c", 0.1333, 0.1076, 0.1988], ["H", "4c", 0.1499, 0.6987, 0.3654], ["H", "4c", 0.1772, 0.4073, 0.5188], ["H", "4c", 0.1942, 0.5725, 0.611], ["H", "4c", 0.2011, 0.2745, 0.0065], ["H", "4c", 0.219, 0.7185, 0.2149], ["H", "4c", 0.2396, 0.0128, 0.1597], ["Ni", "2a", 0, 0.0107, 0], ["C", "4c", 0.0041, 0.6965, 0.8493], ["C", "4c", 0.0339, 0.9639, 0.347], ["C", "4c", 0.1393, 0.808, 0.2159], ["C", "4c", 0.1556, 0.8364, 0.3356], ["C", "4c", 0.1953, 0.4271, 0.5958], ["O", "4c", 0.0282, 0.5291, 0.8117], ["O", "4c", 0.0889, 0.7811, 0.9361], ["O", "4c", 0.1238, 0.2279, 0.9579]]}}, "values": {"formation_energy_eV_per_atom": -0.498, "energy_above_hull_meV_per_atom": 65, "cohesive_energy_eV_per_atom": 4.33, "band_gap_eV": 3.21, "gap_is_direct": false, "least_direct_gap_eV": 3.62, "density_g_per_cm3": 1.48, "volume_Å3_per_atom": 8.51, "magnetic_order": "ferromagnetic", "kind_of_order_is_decided_in_this_method": false, "net_moment_μB_per_formula_unit": 2.0, "covalent_groups_of_non_metals_per_formula_unit": {"C5H10NO2": 2, "H2O": 2}, "dimensions_of_bonding": 0, "is_polar": true, "nearest_neighbours_Å": {"H–O": 0.98, "N–H": 1.02, "H–C": 1.09, "C–O": 1.25, "Ni–O": 2.05}, "neighbours": {"N": "2 H at 1.02 Å (107° apart), 1 C at 1.47 Å and 1 Ni at 2.07 Å (C–N–Ni 111°)", "H1, H2, H3, H5, H7, H8, H9 and H11": "1 C at 1.09 to 1.10 Å", "H4 and H10": "1 O at 0.98 to 0.99 Å, facing 1 O at 1.67 to 1.71 Å (O–H···O 168 to 176°)", "H6": "1 N at 1.02 Å, facing 1 O at 2.82 Å (N–H···O 155°, beyond van der Waals contact)", "H12": "1 N at 1.02 Å, facing 1 O at 2.01 Å (N–H···O 168°)", "Ni": "4 O (2 at 2.05 and 2 at 2.06 Å) and 2 N at 2.07 Å [NiO₄N₂ octahedron, angles 81 to 100°]", "C1": "2 O at 1.25 and 1.27 Å (124° apart) and 1 C at 1.53 Å", "C2 and C5": "3 H at 1.09 to 1.10 Å and 1 C at 1.52 to 1.53 Å", "C3": "1 H at 1.10 Å, 1 N at 1.47 Å and 2 C at 1.53 and 1.54 Å", "C4": "1 H at 1.09 Å and 3 C (1 at 1.52, 1 at 1.53 and 1 at 1.54 Å)", "O1": "1 C at 1.25 Å", "O2": "1 C at 1.27 Å and 1 Ni at 2.06 Å (C–O–Ni 115°)", "O3": "2 H at 0.98 and 0.99 Å (109° apart) and 1 Ni at 2.05 Å"}, "lowest_mixture_of_other_formulas": [{"formula": "NH3·H2O", "space_group": "Pbca", "share_of_atoms": 0.326, "formation_energy_eV_per_atom": -0.675}, {"formula": "H2O", "space_group": "R-3", "share_of_atoms": 0.279, "formation_energy_eV_per_atom": -1.067, "structure_is_from": "the Materials Project"}, {"formula": "C", "share_of_atoms": 0.198}, {"formula": "CH4", "space_group": "I-43m", "share_of_atoms": 0.174, "formation_energy_eV_per_atom": -0.258, "structure_is_from": "the Materials Project"}, {"formula": "Ni", "share_of_atoms": 0.023}], "energy_above_that_mixture_meV_per_atom": 65}, "measured": ["Measured at an unlisted temperature: a = 9.863 Å, b = 6.458 Å, c = 13.007 Å and β = 111.20° (Bian et al., Acta Crystallographica E, 2005; COD 2207228). The relaxed volume is 5.2% smaller. In the measured cell, the relaxed fractional coordinates put every atom but H within 0.17 Å of its measured place, and every H within 0.48 Å. A measured place of H is often rough, above all where it was found with X-rays, which hardly see H and put it too near the atom that it is bonded to.", "Measured: volume 8.98 Å³/atom (293 K, diffraction)."], "notes_on_the_results": {"notes": ["DFT reaches this structure both by itself and after a learned potential has taken the relaxation's first steps. No distortion of lower symmetry was looked for, except any that an order of spins or orbitals brings, so the crystal may be unstable against one.", "Another state ties with parallel spins, which are shown by convention.", "The lowest orders that were compared lie within 1 meV per magnetic atom of each other, so in this method the crystal would order only below about 10 K, if at all, unless other pairs of spins couple more strongly.", "Its volume ends 5% smaller than in the measured structure from which it began. The calculation leaves out thermal and zero-point expansion.", "The strongest bonds, judged by their lengths, form separate NiC₁₀O₆N₂H₂₄ groups, and the shortest contact between those is H–O at 1.67 Å. Between atoms other than H it is O–O at 2.64 Å.", "The magnetic order is undecided, since the lowest states are too close to rank with confidence.", "The gap depends on the order: in r²SCAN+rVV10 and on the same k-points, another state, with opposed spins and no net moment, has a gap that is 0.06 eV wider.", "The band gap runs from the top of the valence bands at the zone-boundary point k = (1, 0, −0.5) in the majority spin to the bottom of the conduction bands at the zone-boundary point k = (0.5, 0.5, −0.5) in the other. The least direct gap within one spin lies at a point near k = (0.1, 0.38, −0.46). Here k is in the reciprocal axes of the conventional cell."]}, "run_times": {"relaxation_and_ground_state": ["The learned potential PET-OMat, first guess at the structure, which DFT may not use (43 atoms): 16 s on 4 vCPUs (Intel Xeon).", "r²SCAN+rVV10 single point, 12 runs: from 9 s (43 atoms, 24 k-points, light settings) to 56 s (43 atoms, 120 k-points, spin-polarised) on 16 vCPUs, summing to 3.0 min.", "r²SCAN+rVV10 relaxation, 4 runs (spin-polarised): from 28 s (43 atoms, 24 k-points, 12 steps) to 76 s (86 atoms, 60 k-points, 2 steps) on 16 vCPUs (AMD EPYC), summing to 2.7 min.", "r²SCAN+rVV10 single point with band energies, 3 runs (43 atoms, 120 k-points, spin-polarised): from 33 s (bands at 78 k-points) to 40 s (bands at 40 k-points) on 16 vCPUs (AMD EPYC), summing to 1.8 min.", "Together these used 2.0 vCPU-hours."]}}